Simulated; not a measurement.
{"formula": "Ba4PuO5", "space_group": "I4", "property": "band gap", "method": {"name": "HSE06, without phonons or spin–orbit coupling", "program": "dft", "known_error": "In our tests HSE06 left no gap in two magnets that are measured to have one of about 1 eV or more."}, "notes": ["The calculation keeps the crystal's symmetry, so it could miss a gap that needs orbitals or charges to order, or atoms to pair.", "The remaining notes are on the crystal's structure and ground state.", "A partly filled 5f shell has several states in r²SCAN, and a calculation can end in one that is up to 0.1 eV per atom above the lowest, with another gap and another ranking of the magnetic orders. In our tests, r²SCAN's volumes for metals with moments on plutonium ran from 6% too small to 10% too large.", "The ground state's moments on plutonium are the spins alone, without the orbital moments that spin–orbit coupling brings. The real moments on plutonium, and their order, may be quite different, and in many such metals they vanish.", "DFT can miss strong correlation in the 5f bands of plutonium, so the real states at the Fermi level may be quite different.", "Without a U, r²SCAN can turn an insulating oxide or halide with moments into a metal.", "r²SCAN can give a metal moments that are too large, or that the real one lacks, and can choose the wrong order."], "caution": "The crystal's structure or ground state is in some doubt; see the notes after the results.", "values": {"band_gap_eV": 0.0}, "structure": {"cell": {"a": 8.497, "c": 5.553}, "sites": [["Ba", "8c", 0.1011, 0.3004, 0], ["Pu", "2a", 0, 0, 0.4745], ["O", "2a", 0, 0, 0.0763], ["O", "8c", 0.0899, 0.2663, 0.4997]], "relaxed_in": "r²SCAN", "starting_structure": "a calculated one from the Alexandria database"}, "ground_state": {"method": "r²SCAN", "program": "dft", "energy_above_hull_meV_per_atom": 26, "band_gap_eV": 0.0, "band_gap_with_spin_orbit_eV": 0.0, "magnetic_order": "antiferromagnetic", "kind_of_order_is_decided_in_this_method": false}, "notes_on_the_results": {"notes": ["The remaining notes are on the crystal's structure and ground state.", "The magnetic order is undecided, since the lowest states are too close to rank with confidence."]}, "run_times": {"this_property": ["HSE06 single point with band energies, 2 runs (20 atoms, 50 k-points, bands at 8 k-points, spin-polarised): 14 to 19 min each on 32 vCPUs (Intel Xeon).", "PBEsol+U single point, 3 runs (20 atoms, 9 k-points, spin-polarised): 37 to 53 s each on 4 vCPUs (Intel Xeon), summing to 2.2 min.", "PBEsol+U search for the lowest filling of the orbitals (20 atoms, 9 k-points, spin-polarised, light settings): 2.0 min on 4 vCPUs (Intel Xeon).", "Together these used 17 vCPU-hours."]}}